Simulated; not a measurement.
{"formula": "Zr4SiC2S", "space_group": "P-6m2", "property": "relaxed structure and formation energy", "method": {"name": "r²SCAN", "program": "dft", "known_error": "On alloys and other crystals with few anions or none in our tests, it missed measured formation enthalpies by 0.05 eV per atom and volumes by 1.5% on average. Its competing phases and elements may have used any of our builds. Put on one zero, their energies agreed within 0.13 meV per atom in nine of ten, but about one magnetic run in fifty ended in another state."}, "notes": ["A learned potential took the relaxation's first steps, and DFT finished it. No distortion of lower symmetry was looked for, except any that an order of spins or orbitals brings, so the crystal may be unstable against one.", "The hull is built from a list of measured and predicted phases of these elements, in the same method. Most of those were relaxed by a learned potential and then loosely by DFT, which in a few left the potential's cell as it was.", "In our tests the cohesive energies of 22 transition metals missed by 0.4 eV per atom on average, and a compound carries its elements' errors in proportion.", "The states at the Fermi level are averaged over about 0.1 eV.", "A label such as Zr1 counts that element's sites, in the structure's order.", "Our list of phases has no other structure of this formula, so none was compared."], "values": {"formation_energy_eV_per_atom": -1.182, "energy_above_hull_meV_per_atom": 95, "cohesive_energy_eV_per_atom": 6.88, "band_gap_eV": 0.0, "states_at_fermi_level_per_eV_per_atom": 0.41, "unenhanced_sommerfeld_coefficient_mJ_per_K2_per_mol_of_atoms": 0.97, "density_g_per_cm3": 5.87, "volume_Å3_per_atom": 15.89, "magnetic_order": "none", "dimensions_of_bonding": 3, "is_polar": false, "nearest_neighbours_Å": {"Zr–C": 2.31, "Zr–S": 2.67, "Zr–Si": 2.86}, "neighbours": {"Zr1": "3 C at 2.31 Å, 3 S at 2.67 Å and 10 Zr (3 at 3.18, 6 at 3.38 and 1 at 3.66 Å) [ZrC₃S₃ octahedron, angles 78 to 94°]", "Zr2": "3 C at 2.32 Å, 3 Si at 2.86 Å and 9 Zr (3 at 3.18 and 6 at 3.38 Å)", "Si": "6 Zr at 2.86 Å [distorted trigonal prism]", "C": "6 Zr (3 at 2.31 and 3 at 2.32 Å)", "S": "6 Zr at 2.67 Å"}, "shortest_distances_of_other_pairs_Å": {"Si–Si": 3.38}, "lowest_mixture_of_other_formulas": [{"formula": "Zr3C2S", "space_group": "P6_3/mmc", "share_of_atoms": 0.75, "formation_energy_eV_per_atom": -1.376, "structure_is_from": "OQMD"}, {"formula": "ZrSi", "space_group": "Cmcm", "share_of_atoms": 0.25, "formation_energy_eV_per_atom": -0.98, "structure_is_from": "the Materials Project"}], "energy_above_that_mixture_meV_per_atom": 95}, "structure": {"cell": {"a": 3.376, "c": 12.88}, "sites": [["Zr", "2g", 0, 0, 0.3579], ["Zr", "2h", "1/3", "2/3", 0.1625], ["Si", "1a", 0, 0, 0], ["C", "2i", "2/3", "1/3", 0.2609], ["S", "1d", "1/3", "2/3", 0.5]], "relaxed_in": "r²SCAN", "before_relaxation": {"source": "a calculated one from the Open Quantum Materials Database", "space_group": "P-6m2", "cell": {"a": 3.378, "c": 12.929}, "sites": [["Zr", "2g", 0, 0, 0.3579], ["Zr", "2h", "1/3", "2/3", 0.162], ["Si", "1a", 0, 0, 0], ["C", "2i", "2/3", "1/3", 0.2598], ["S", "1d", "1/3", "2/3", 0.5]]}}, "notes_on_the_results": {"notes": ["Through its 3 C and 3 S, Zr1 shares a face with 1 Zr, edges with 9 Zr, and corners with 9 Zr (Zr–C/S–Zr 137 to 180°). Through its 3 C, Zr2 shares edges with 3 Zr, and corners with 9 Zr (Zr–C–Zr 93 to 180°). That count leaves out Si.", "The formation energy is relative to ω-Zr (lower in r²SCAN than its usual form), diamond Si, graphite and orthorhombic S₈.", "No lower state came from starting with parallel spins."]}, "run_times": {"relaxation_and_ground_state": ["The learned potential PET-MAD, first guess at the structure, which DFT may not use (8 atoms): 11 s on 4 vCPUs (AMD EPYC).", "r²SCAN single point, 5 runs (8 atoms): from 7 s (363 k-points, spin-polarised, light settings) to 20 s (98 k-points, spin-polarised) on 4 vCPUs, summing to 64 s.", "r²SCAN relaxation (8 atoms, 363 k-points, 4 steps): 14 s on 4 vCPUs (AMD EPYC).", "r²SCAN relaxation (8 atoms, 900 k-points, 3 steps): 10 s on 16 vCPUs (AMD EPYC).", "r²SCAN single point with band energies (8 atoms, 432 k-points, bands at 144 k-points): 24 s on 4 vCPUs (AMD EPYC).", "Together these used 10 vCPU-minutes."]}}